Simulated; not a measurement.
{"formula": "SrZnAsCl", "space_group": "R-3m", "property": "band gap", "method": {"name": "HSE06, without phonons or spin–orbit coupling, but for the values that name the coupling", "program": "dft", "known_error": "In our tests on 150 semiconductors to which it gave 1 to 4 eV, HSE06 missed the measured gap by 0.3 eV on average, and was up to about 1 eV too narrow in ionic ones."}, "notes": ["In our tests on 16 gaps under 4 eV, HSE06 with the coupling was 0.2 eV narrower than measured on average, and it can be 1 eV narrower in an ionic crystal."], "structure": {"cell": {"a": 4.254, "c": 38.349}, "sites": [["Sr", "6c", 0, 0, 0.094], ["Zn", "6c", 0, 0, 0.3092], ["As", "6c", 0, 0, 0.3762], ["Cl", "6c", 0, 0, 0.2013]], "relaxed_in": "r²SCAN+rVV10", "starting_structure": "a calculated one from the Alexandria database"}, "values": {"band_gap_eV": 1.37, "gap_type": "direct", "valence_top_at": "Γ", "conduction_bottom_at": "Γ", "least_direct_gap_eV": 1.37, "band_gap_with_spin_orbit_eV": 1.29}, "ground_state": {"method": "r²SCAN+rVV10", "program": "dft", "energy_above_hull_meV_per_atom": 50, "band_gap_eV": 0.91, "magnetic_order": "none"}, "notes_on_the_results": {"notes": ["The gap with spin–orbit coupling is HSE06's, less the 0.08 eV that the coupling takes from the gap in r²SCAN on this structure."]}, "run_times": {"this_property": ["HSE06 single point with band energies (8 atoms, 100 k-points, bands at 1 k-point): 29 s on 16 vCPUs (Intel Xeon).", "r²SCAN single point, 2 runs (8 atoms): 7 s (64 k-points) and 10 s (196 k-points) on 4 vCPUs (Intel Xeon).", "r²SCAN single point with band energies, 2 runs (8 atoms, 128 k-points): 11 s (bands at 3 k-points) and 21 s (bands at 88 k-points) on 4 vCPUs (Intel Xeon).", "r²SCAN+SOC single point with band energies (8 atoms, 100 k-points, with a search for the band edges over many further k-points): 12 s on 16 vCPUs (Intel Xeon).", "Together these used 14 vCPU-minutes.", "Of these, the runs added for a study of the band edges with spin–orbit coupling (methods run: r²SCAN, r²SCAN+SOC) used 6.5 vCPU-minutes.", "A calculation may also rest on runs that weren't added for it."]}}